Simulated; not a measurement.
{"formula": "YPd6Cu6", "space_group": "Immm", "property": "optical response and colour of a metal", "method": {"name": "r²SCAN", "program": "dft", "known_error": "In our tests on 21 metals, its reflectance near 633 nm missed the measured one by 4 percentage points in the median, but by 19 to 28 in copper, TiN and AuAl₂, and in an earlier test by 38 in VN."}, "notes": ["The spectrum is that of independent particles, without local fields or spin–orbit coupling. The free electrons' damping isn't calculated, but taken as 0.1 eV. The transitions between bands are smeared by 0.1 eV, and their lifetimes, which would smooth peaks and dips, are left out.", "A reflectance is a flat surface's at normal incidence, and the colour is that of its mirror reflection in daylight. They and ε are means over polarisations. The film is free-standing and has that mean ε, and the sunlight is AM1.5G. The sphere is far smaller than the wavelength, and a value for a range is a mean over photon energy. The dip is the lowest clear local minimum from 390 to 750 nm, and its place is only rough.", "r²SCAN puts the filled d bands of Cu too high, so any transitions from them begin too low, in a true metal by some tenths of an eV.", "The lowest plasmon is taken as the first energy at which ε₁ rises through zero with an ε₂ under 2, or under 5 if that zero is sharp. The strongest peak of energy loss can lie far higher."], "structure": {"cell": {"a": 4.938, "b": 8.551, "c": 8.751}, "sites": [["Y", "2a", 0, 0, 0], ["Pd", "4g", 0, 0.3428, 0], ["Pd", "4h", 0, 0.311, 0.5], ["Pd", "4i", 0, 0, 0.3468], ["Cu", "4j", 0.5, 0, 0.2373], ["Cu", "8k", 0.25, 0.25, 0.25]], "relaxed_in": "r²SCAN", "starting_structure": "a calculated one from the Alexandria database"}, "values": {"unscreened_plasma_energy_of_free_electrons_eV": 4.47, "least_unscreened_plasma_energy_over_polarisations_eV": 4.07, "polarisation_of_plasmon_and_onset": "along a", "lowest_plasmon_eV": 7.94, "interband_onset_eV": null, "reflectance_percent": {"450 nm": 54, "550 nm": 55, "633 nm": 59, "650 nm": 60}, "permittivity_at_633_nm": {"ε1": -5.4, "ε2": 19}, "dip_in_reflectance": {"wavelength_nm": 480, "reflectance_percent": 53}, "interband_ε2": {"0.5 eV": 79, "0.75 eV": 32, "1 eV": 22, "1.25 eV": 24, "1.5 eV": 26, "2 eV": 18, "3 eV": 15, "5 eV": 5.0}, "plasmonic_quality_−ε1/ε2_at_633_nm": 0.28, "colour_CIELAB": {"L*": 79, "a*": 2, "b*": 2, "C*": 3}, "sunlight_absorbed_by_an_opaque_piece_percent": 37, "daylight_through_a_10_nm_film_percent": 25, "width_of_hyperbolic_range_eV": 0.0, "absorption_of_a_small_sphere_in_water_um2_per_um3": {"400 to 700 nm": 16, "700 to 1350 nm": 5.5}, "mean_interband_ε2_from_800_to_2500_nm": 31}, "ground_state": {"method": "r²SCAN", "program": "dft", "energy_above_hull_meV_per_atom": 2, "magnetic_order": "none"}, "notes_on_the_results": {"notes": ["The free electrons' plasma energy is 4.47 eV (4.9 along a, 4.1 along b and 4.5 along c). The plasmon is given for light polarised along a, where the crystal conducts best. That polarisation's ε₁ first rises through zero at 1.70 eV, but with an ε₂ of 20 that is too damped to count as a plasmon. The lowest zero that is sharp, or has little loss, is the plasmon at 7.94 eV. By axis, the lowest plasmons are: 7.94 eV (a zero at 1.70 eV is too damped) along a, 7.91 eV along b and 7.37 eV along c.", "For light polarised along a, the ε₂ of the transitions between bands is already over 1 at 0.3 eV, the lowest energy that is looked at, so no onset is given. A clear window, in which it stays under 1 just above the plasmon, is looked for only where the plasmon lies under 5 eV.", "At 633 nm, depending on the polarisation, it reflects 55% along a, 61% along b and 62% along c, a contrast of 7 points.", "The absorption of a small sphere of it in water has no strong, clear peak between 0.5 and 5 eV, but rises to 102 μm² per μm³ by 5 eV. The sphere's plasmon needs ε₁ near −3.5 and a small ε₂.", "From 7.38 eV to 7.93 eV, ε₁ is negative for one polarisation and positive for another, and that is the widest of several such stretches. But to count as hyperbolic it has to be larger in size than ε₂ in both, and no such range is 0.05 eV wide. Within that stretch it comes nearest at 7.68 eV, where ε is −0.26 + 1.9i along a, −0.28 + 1.8i along b and 0.23 + 2.1i along c."]}, "run_times": {"this_property": ["r²SCAN single point with independent-particle optics (13 atoms, 320 k-points, 80-point k-mesh for the optics, 211 bands, k·p interpolation between the k-points): 2.5 min on 4 vCPUs (AMD EPYC)."]}}